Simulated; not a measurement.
{"series": "the step X–H + H in a bond of the channel → bare X + H₂, in a cell of charge −1 (X is the site's own atom), at the dangling bonds in a stack of Si₂N₂O on Si(001)", "what_changes": "the site", "about": "These values are gathered from the members' own records, and the series may have further members that aren't given here. A pair of members is compared in the methods that have both. The methods disagree on it if two put it in opposite orders, each by more than any stated margin, and it's otherwise too close to tell if one is within that margin. Signs are counted likewise. A percentage is null where the mean size is within the margin. Agreement between methods doesn't show that they're right.", "quantities": [{"quantity": "the barrier from the start, in eV", "methods_and_checks": ["Plane-wave PAW DFT, with waves that fade out about a cutoff of 510 eV and end at 561, the one k-point (¼, ¼, ¼) and 0.01 eV of Gaussian smearing. A learned potential proposed each route, and r²SCAN and HSE06 each relaxed its ends and its elastic band, unless a member's note says otherwise. The other hybrids are single points on HSE06's path, and the other functionals on r²SCAN's. Each member has its own lowest route, so the partner atoms can differ, as well as what the series changes. A route has a start and an end. Each is this route's own local minimum, with the reactants or the products side by side, and their lowest form can lie well under it. A site alone was relaxed once from the clean stack's structure, with no search for lower forms. Against 10 measured activation energies of H₂'s reaction with dangling bonds and of the H's loss, with zero-point terms, HSE06 was 0.35 eV off on average (16% of their size). That missed our marks, but beat predicting no change between like cases. The others' mean misses were: HISS 0.36 eV (17%), r²SCAN 0.39 eV (18%). At the Si and Ge of a channel, its barriers counted from H₂ in the gas were on average 0.33 eV too low (21%), and its energies to free an H atom 0.48 eV too high (18%). Some of the measured barriers count from H₂ dissolved in the oxide, which could move that first error by 0.1 eV (6%) either way. Those are all in Si, SiGe, SiC or SiO₂, and no other material's, passivant's or step's energy was checked."], "members": [{"member": "a dangling bond on N, backed by two Si, at H174, 0.9 Å into the amorphous Si₂N₂O from interface 1, Si(001) under Si₂N₂O", "note": "In HSE06 and r²SCAN H246 starts on Si118 alone, and not midway in a bond.", "HSE06": 1.56, "HISS": 1.72, "r²SCAN": 1.46}, {"member": "a dangling bond on Si, backed by three Si (a centre of the Pb family), at H119, 0.8 Å into the Si from interface 1, Si(001) under Si₂N₂O", "note": "In HSE06 and r²SCAN H246 starts on Si93 alone, and not midway in a bond.", "HSE06": 1.09, "HISS": 1.25, "r²SCAN": 1.03}, {"member": "a dangling bond on Si, backed by three Si, at H120, 1.0 Å into the Si from interface 2, Si(001) under Si₂N₂O", "note": "In HSE06 and r²SCAN H246 starts on Si7 alone, and not midway in a bond. In r²SCAN another route's end, with the products placed otherwise, lies 0.56 eV under this one's, so the barrier from there is that much higher.", "HSE06": 2.01, "HISS": 2.2, "r²SCAN": 1.95}], "agreement": {"margin": 0.05, "all methods": {"on_each_member's_sign": {"agree": 3, "disagree": 0}, "on_each_pair's_order": {"agree": 3, "disagree": 0}}, "HISS against HSE06": {"on_each_member's_sign": {"agree": 3, "disagree": 0}, "on_each_pair's_order": {"agree": 3, "disagree": 0}, "mean_difference": 0.17, "mean_absolute_difference_as_percent_of_the_mean_size": 10.9, "mean_absolute_difference_in_changes_between_members_as_percent_of_their_mean_size": 3.3}, "r²SCAN against HSE06": {"on_each_member's_sign": {"agree": 3, "disagree": 0}, "on_each_pair's_order": {"agree": 3, "disagree": 0}, "mean_difference": -0.0733, "mean_absolute_difference_as_percent_of_the_mean_size": 4.7, "mean_absolute_difference_in_changes_between_members_as_percent_of_their_mean_size": 4.3}}}, {"quantity": "the reverse barrier, in eV", "methods_and_checks": ["Plane-wave PAW DFT, with waves that fade out about a cutoff of 510 eV and end at 561, the one k-point (¼, ¼, ¼) and 0.01 eV of Gaussian smearing. A learned potential proposed each route, and r²SCAN and HSE06 each relaxed its ends and its elastic band, unless a member's note says otherwise. The other hybrids are single points on HSE06's path, and the other functionals on r²SCAN's. Each member has its own lowest route, so the partner atoms can differ, as well as what the series changes. A route has a start and an end. Each is this route's own local minimum, with the reactants or the products side by side, and their lowest form can lie well under it. A site alone was relaxed once from the clean stack's structure, with no search for lower forms. Against 10 measured activation energies of H₂'s reaction with dangling bonds and of the H's loss, with zero-point terms, HSE06 was 0.35 eV off on average (16% of their size). That missed our marks, but beat predicting no change between like cases. The others' mean misses were: HISS 0.36 eV (17%), r²SCAN 0.39 eV (18%). At the Si and Ge of a channel, its barriers counted from H₂ in the gas were on average 0.33 eV too low (21%), and its energies to free an H atom 0.48 eV too high (18%). Some of the measured barriers count from H₂ dissolved in the oxide, which could move that first error by 0.1 eV (6%) either way. Those are all in Si, SiGe, SiC or SiO₂, and no other material's, passivant's or step's energy was checked."], "members": [{"member": "a dangling bond on N, backed by two Si, at H174, 0.9 Å into the amorphous Si₂N₂O from interface 1, Si(001) under Si₂N₂O", "note": "In HSE06 and r²SCAN H246 starts on Si118 alone, and not midway in a bond.", "HSE06": 0.83, "HISS": 0.92, "r²SCAN": 0.88}, {"member": "a dangling bond on Si, backed by three Si (a centre of the Pb family), at H119, 0.8 Å into the Si from interface 1, Si(001) under Si₂N₂O", "note": "In HSE06 and r²SCAN H246 starts on Si93 alone, and not midway in a bond.", "HSE06": 0.33, "HISS": 0.43, "r²SCAN": 0.23}, {"member": "a dangling bond on Si, backed by three Si, at H120, 1.0 Å into the Si from interface 2, Si(001) under Si₂N₂O", "note": "In HSE06 and r²SCAN H246 starts on Si7 alone, and not midway in a bond. In r²SCAN another route's end, with the products placed otherwise, lies 0.56 eV under this one's, so the barrier from there is that much higher.", "HSE06": 0.8, "HISS": 0.93, "r²SCAN": 0.74}], "agreement": {"margin": 0.05, "all methods": {"on_each_member's_sign": {"agree": 3, "disagree": 0}, "on_each_pair's_order": {"agree": 2, "disagree": 0, "too_close_to_tell": 1}}, "HISS against HSE06": {"on_each_member's_sign": {"agree": 3, "disagree": 0}, "on_each_pair's_order": {"agree": 2, "disagree": 0, "too_close_to_tell": 1}, "mean_difference": 0.107, "mean_absolute_difference_as_percent_of_the_mean_size": 16.3, "mean_absolute_difference_in_changes_between_members_as_percent_of_their_mean_size": 8.0}, "r²SCAN against HSE06": {"on_each_member's_sign": {"agree": 3, "disagree": 0}, "on_each_pair's_order": {"agree": 2, "disagree": 0, "too_close_to_tell": 1}, "mean_difference": -0.0367, "mean_absolute_difference_as_percent_of_the_mean_size": 10.7, "mean_absolute_difference_in_changes_between_members_as_percent_of_their_mean_size": 30.0}}}, {"quantity": "the reaction energy, in eV", "methods_and_checks": ["Plane-wave PAW DFT, with waves that fade out about a cutoff of 510 eV and end at 561, the one k-point (¼, ¼, ¼) and 0.01 eV of Gaussian smearing. A learned potential proposed each route, and r²SCAN and HSE06 each relaxed its ends and its elastic band, unless a member's note says otherwise. The other hybrids are single points on HSE06's path, and the other functionals on r²SCAN's. Each member has its own lowest route, so the partner atoms can differ, as well as what the series changes. A route has a start and an end. Each is this route's own local minimum, with the reactants or the products side by side, and their lowest form can lie well under it. A site alone was relaxed once from the clean stack's structure, with no search for lower forms. Against 10 measured activation energies of H₂'s reaction with dangling bonds and of the H's loss, with zero-point terms, HSE06 was 0.35 eV off on average (16% of their size). That missed our marks, but beat predicting no change between like cases. The others' mean misses were: HISS 0.36 eV (17%), r²SCAN 0.39 eV (18%). At the Si and Ge of a channel, its barriers counted from H₂ in the gas were on average 0.33 eV too low (21%), and its energies to free an H atom 0.48 eV too high (18%). Some of the measured barriers count from H₂ dissolved in the oxide, which could move that first error by 0.1 eV (6%) either way. Those are all in Si, SiGe, SiC or SiO₂, and no other material's, passivant's or step's energy was checked."], "members": [{"member": "a dangling bond on N, backed by two Si, at H174, 0.9 Å into the amorphous Si₂N₂O from interface 1, Si(001) under Si₂N₂O", "note": "In HSE06 and r²SCAN H246 starts on Si118 alone, and not midway in a bond.", "HSE06": 0.72, "HISS": 0.8, "r²SCAN": 0.58}, {"member": "a dangling bond on Si, backed by three Si (a centre of the Pb family), at H119, 0.8 Å into the Si from interface 1, Si(001) under Si₂N₂O", "note": "In HSE06 and r²SCAN H246 starts on Si93 alone, and not midway in a bond.", "HSE06": 0.76, "HISS": 0.82, "r²SCAN": 0.8}, {"member": "a dangling bond on Si, backed by three Si, at H120, 1.0 Å into the Si from interface 2, Si(001) under Si₂N₂O", "note": "In HSE06 and r²SCAN H246 starts on Si7 alone, and not midway in a bond. In r²SCAN another route's end, with the products placed otherwise, lies 0.56 eV under this one's, so the barrier from there is that much higher.", "HSE06": 1.21, "HISS": 1.27, "r²SCAN": 1.21}], "agreement": {"margin": 0.05, "all methods": {"on_each_member's_sign": {"agree": 3, "disagree": 0}, "on_each_pair's_order": {"agree": 2, "disagree": 0, "too_close_to_tell": 1}}, "HISS against HSE06": {"on_each_member's_sign": {"agree": 3, "disagree": 0}, "on_each_pair's_order": {"agree": 2, "disagree": 0, "too_close_to_tell": 1}, "mean_difference": 0.0667, "mean_absolute_difference_as_percent_of_the_mean_size": 7.4, "mean_absolute_difference_in_changes_between_members_as_percent_of_their_mean_size": 4.1}, "r²SCAN against HSE06": {"on_each_member's_sign": {"agree": 3, "disagree": 0}, "on_each_pair's_order": {"agree": 2, "disagree": 0, "too_close_to_tell": 1}, "mean_difference": -0.0333, "mean_absolute_difference_as_percent_of_the_mean_size": 6.7, "mean_absolute_difference_in_changes_between_members_as_percent_of_their_mean_size": 36.7}}}]}